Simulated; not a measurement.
{"formula": "Sc2CoSi3", "space_group": "Cm", "property": "plasma frequency and Fermi velocity", "method": {"name": "r²SCAN", "program": "The DFT code and BoltzTraP2 26.3.1", "known_error": "In our tests on 28 metals, its plasma frequencies missed the measured ones by 13% in the median and were mostly too high, most of all in the magnets Fe and FeSn, at 1.7 and 2.6 times the measured."}, "notes": ["BoltzTraP2 interpolated the bands from 644 irreducible k-points. The sums over the Fermi surface are at 300 K, without spin–orbit coupling. The plasma frequency is Drude's, unscreened. All electrons are taken to have one mean free path λ, which isn't calculated. Correlations that make electrons heavier are left out.", "The remaining notes are on the crystal's structure and ground state.", "r²SCAN puts the magnetic metals Cr, Fe and Co too low in energy beside many of their compounds, so one that has been made can seem unstable, most of all where that element is among its competing phases."], "structure": {"cell": {"a": 9.517, "b": 3.962, "c": 6.41, "beta": 130.75}, "sites": [["Sc", "2a", 0, 0, 0], ["Sc", "2a", 0.1134, 0, 0.6017], ["Co", "2a", 0.383, 0, 0.557], ["Si", "2a", 0.3818, 0, 0.1967], ["Si", "2a", 0.6785, 0, 0.9464], ["Si", "2a", 0.7367, 0, 0.4133]], "relaxed_in": "r²SCAN", "starting_structure": "a calculated one from the Alexandria database"}, "values": {"plasma_frequency_eV": 3.19, "rms_fermi_velocity_1e5_m_per_s": 3.28, "resistivity_times_mean_free_path_1e-16_ohm_m2": 17.3, "lowest_plasma_frequency_eV": 2.71, "highest_plasma_frequency_eV": 3.45, "resistivity_times_mean_free_path_along_best_axis_1e-16_ohm_m2": 15.0, "resistivity_times_mean_free_path_along_worst_axis_1e-16_ohm_m2": 22.8}, "ground_state": {"method": "r²SCAN", "program": "dft", "energy_above_hull_meV_per_atom": 121, "magnetic_order": "none"}, "notes_on_the_results": {"notes": ["The plasma frequency is 3.45 eV at 14° from the normal to the bc plane, 3.36 along b and 2.71 at 14° from c, with a root mean square of 3.19. On their own k-mesh, these sums have 0.55 states per eV and atom at the Fermi level.", "The resistivity times λ is 15.0 × 10⁻¹⁶ Ω m² along b, 16.0 at 7° from the normal to the bc plane and 22.8 at 7° from c, with a harmonic mean of 17.3."]}, "run_times": {"this_property": ["r²SCAN single point with band energies (6 atoms, 480 k-points, bands at 239 k-points): 17 s on 4 vCPUs (AMD EPYC).", "r²SCAN single point with band energies, 2 runs (6 atoms, 480 k-points): 11 s (bands at 320 k-points) and 20 s (bands at 644 k-points) on 16 vCPUs.", "BoltzTraP2, band interpolation and Boltzmann transport, 2 runs (6 atoms, 4 bands): 3 s (239 irreducible k-points) and 5 s (644 irreducible k-points) on 4 vCPUs (AMD EPYC).", "Together these used 9.9 vCPU-minutes."]}}